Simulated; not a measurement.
{"formula": "FeRh", "space_group": "Pm-3m", "property": "magnetocrystalline anisotropy and orbital moments", "method": {"name": "r²SCAN with spin–orbit coupling, by second variation with a local stand-in for r²SCAN's exchange–correlation kernel in the spins' response", "program": "dft", "known_error": "We haven't tested its orbital moments against measurements."}, "notes": ["Orbital moments are means over a site's atoms, within atomic spheres, in second variation, and positive where parallel to the atom's spin.", "The finest k-mesh has 1,372 points, with 29 empty bands and a smearing of 0.1 eV.", "The remaining notes are on the crystal's structure and ground state.", "r²SCAN can give a metal moments that are too large, or that the real one lacks, and can choose the wrong order."], "caution": "The crystal's structure or ground state is in some doubt; see the notes after the results.", "values": {"anisotropy_constant_MJ_per_m3": null, "spin_magnetisation_T": 1.95, "orbital_moments_μB": {"spins along a": {"Fe": 0.059, "Rh": 0.055}}}, "measured": ["Measured: saturation moment per atom 1.85 μB (CsCl-type, polycrystal, 52.0 at.% Rh; high-temperature ferromagnetic phase, extrapolated to 0 K, magnetization)."], "structure": {"cell": {"a": 2.992}, "sites": [["Fe", "1a", 0, 0, 0], ["Rh", "1b", 0.5, 0.5, 0.5]], "relaxed_in": "r²SCAN", "starting_structure": "a measured one from the Crystallography Open Database"}, "ground_state": {"method": "r²SCAN", "program": "dft", "energy_above_hull_meV_per_atom": 0, "magnetic_order": "ferromagnetic"}, "notes_on_the_results": {"notes": ["Spin–orbit coupling is added to the collinear state by second variation. In r²SCAN the spin moments within atomic spheres are Fe 3.46, Rh 1.13 μB.", "The crystal and its order are cubic, so to second order in the coupling no direction is favoured. The fourth-order constant that is left isn't calculated. In a metal it is usually some hundredths of a MJ/m³, but can be much more where an atom has a large orbital moment.", "The remaining notes are on the crystal's structure and ground state.", "The ground state leaves out spin–orbit coupling, which is strong on Rh, and can change or remove the moments, and with them the order and any gap."]}, "run_times": {"this_property": ["r²SCAN single point with force-theorem magnetic anisotropy (2 atoms, 1,372 k-points, spin-polarised): 5 s on 4 vCPUs (AMD EPYC)."]}}